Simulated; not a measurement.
{"formula": "ZrV2", "space_group": "Fd-3m", "property": "sound speeds, the Debye temperature, and rough estimates of the thermal conductivity", "method": {"name": "Christoffel's equation for sound, starting from the crystal as relaxed in LDA", "program": "dft", "run_in": "LDA", "by_quantity": ["Debye temperature, longitudinal speed of sound, transverse speed of sound: LDA, from the elastic constants"], "in_general": "The elastic constants, from strained cells in the ground state's own method, give the speeds and the Debye temperature. Cahill's model gives the conductivity of a glass, and Slack's formula a rough one for the crystal, with no scattering calculated and the anharmonicity guessed from Poisson's ratio. In our test on 51 measured crystals, with r²SCAN's elastic constants, Slack's was typically off by a factor of 2.6, either way. The ground state's own program gives the stresses. Our own scripts fit the elastic constants to them, and apply the published formulas."}, "structure": {"origin_choice": 2, "cell": {"a": 7.179}, "sites": [["Zr", "8a", 0.125, 0.125, 0.125], ["V", "16d", 0.5, 0.5, 0.5]], "relaxed_in": "LDA", "starting_structure": "a measured one from the Crystallography Open Database"}, "values": {"longitudinal_sound_speed_of_a_polycrystal_in_km/s": 5.19, "shear_sound_speed_of_a_polycrystal_in_km/s": 1.6, "Debye_mean_of_the_sound_speeds_in_km/s": 1.82, "highest_sound_speed_in_any_direction_in_km/s": 5.31, "lowest_sound_speed_in_any_direction_in_km/s": 1.44, "acoustic_impedance_of_a_polycrystal_in_MRayl": 36.0, "Debye_temperature_from_the_elastic_constants_in_K": 218, "least_lattice_thermal_conductivity_at_300_K_by_Cahill's_model_in_W/(m_K)": 0.68, "lattice_thermal_conductivity_at_300_K_by_Slack's_formula_in_W/(m_K)": null}, "notes_on_the_results": {"notes": ["Sound, from the elastic constants by the DFT code's LDA: in a polycrystal 5.19 km/s lengthwise and 1.60 in shear, from a bulk modulus of 163 GPa, a shear modulus of 17.9 GPa and a density of 6.93 g/cm³. Its acoustic impedance is 36.0 MRayl.", "The three waves' speeds in km/s are 5.31, 1.44 and 1.44 along a. Over all directions they range from 1.44 to 5.31.", "Debye temperature: 218 K, from a mean speed of 1.82 km/s, which is over the single crystal's directions and weights the slowest waves most.", "Cahill's model gives 0.68 W/(m K) at 300 K for the conductivity that its lattice would have as a glass, which is roughly the least that it could have.", "In LDA it is a metal, whose electrons carry and scatter heat, so Slack's estimate is left out."]}, "run_times": {"this_calculation": ["LDA relaxation in a fixed cell for the elastic constants, 2 runs (6 atoms, 14×14×14 k-mesh, 3 steps): 13 to 14 s each on 16 vCPUs (AMD EPYC)."]}}